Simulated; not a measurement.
{"property": "core-level binding energies and their shifts (XPS)", "surface": "bare Mo(110)", "species": "Br (bromine atom), adsorbed whole. It is bonded to 3 Mo of the surface, in a hollow with no atom of the next layer beneath it.", "structure_from": "r²SCAN+rVV10 in our DFT code relaxed it, after a search with a learned potential. It's the lowest structure found in which the adsorbate stays whole, and its reactions, which may lead lower, weren't searched for. In that functional it lies at -4.24 eV from the clean slab and the free adsorbate.", "series": ["Core levels after adsorption of single atoms on bare Mo(110), changing the element", "Core levels after adsorption of Br on the close-packed faces of bare metals, changing the metal", "Core levels after adsorption of Br on the metals, nitrides and oxides that meet in selective deposition, changing the surface"], "slab": "The slab was cut from the bulk crystal, with 4 atomic layers. The lowest 2 are held at the bulk's places. Here its cell has 64 Mo and Br in all, on 1.12 nm², which makes 0.89 of the added species per nm².", "definition": "A binding energy is the energy that takes one electron out of that atom's core shell, with the other electrons relaxed and the nuclei held, as in the main line of an X-ray photoelectron spectrum (XPS). It counts from the Fermi level. For a shift from a gas, the clean face's work function is added. A shift is this line less the other, so that a positive one is a higher binding energy. Its initial-state part is the change in the depth of the shell's Kohn–Sham level without a hole, and its final-state part is the rest, which is negative where the hole is better screened. Satellites, multiplets and vibrations are left out.", "method": "Plane-wave PAW DFT in VASP 6.6.1, in r²SCAN, RPBE and PBEsol, all on that one structure, with a cutoff of 450 eV, real-space projectors, Gaussian smearing of 0.15 eV, a Γ-centred 3×3 mesh, and the Coulomb kernel cut off across the vacuum. The PAW files are Mo_sv and Br_GW. Each energy is the difference of two self-consistent total energies, with and without the hole (ΔSCF). The hole is spherical and has no spin, and the rest of the core is frozen. The runs have no spin. The electron goes to the Fermi level. Our own classical correction, for a charge and its mirror image with the calculated dipole, takes out the repulsion of the hole's periodic images. Charges are Bader's, from critic2, and count the hole's own. They're only a rough guide to a shift, since a hole makes its atom's basin swell, and the border between two atoms of one element moves easily. So a species' gain of Bader electrons overstates what the hole draws from the slab, most of all where its atom is bonded to the surface. A bond here is a distance within about 0.4 Å of the sum of two covalent radii.", "scale": "The calculation gives only differences, so each functional is made to match one measured line of each element, which no shift depends on: Br 3d5/2 at 77.36 eV in HBr gas (as given by Beach, 1985); Mo 3d5/2 at 227.9 eV from the Fermi level in molybdenum (as given by the X-Ray Data Booklet).", "known_errors": "Our lab check was on faces of metals, clean and with atoms or small molecules. r²SCAN missed 19 measured shifts of the substrate's own top atoms by 0.07 eV on average, or 20% of their mean size (RPBE by 0.06 eV and PBEsol by 0.06 eV), and by 0.1 at most, and had the right sign in 15 of the 15 of 0.2 eV or more. It missed 34 binding energies by 0.20 eV on average, or 0.05% (RPBE by 0.26 eV and PBEsol by 0.27 eV), and by 0.7 at most. In a change of those from one species or surface to another it missed by 0.29 eV, or 23% of the changes' mean size. That met our own marks. On the molecules by which we chose the PAW files, r²SCAN's shifts differed on average from those of all-electron PySCF, whose whole core relaxes, by 0.08 eV for Br (3%; 4 molecules; 0.01 eV in the final-state part alone) and 0.17 eV for Mo (3%; 4 molecules; 0.04 eV in the final-state part alone). In tests on Al, Cu or Ru, a line moved by 0.02 eV on average and 0.07 at most with the holes twice as far apart, at the same coverage (6 holes, in PBEsol); by 0.01 eV on average and 0.02 at most with a finer k-mesh (6 holes, in PBEsol); by 0.04 eV on average and 0.14 at most with a cutoff of 600 eV and exact projectors (6 holes, in r²SCAN). At the top of a tall species the holes' distance moved one by 0.11 eV. No thicker slab of a metal was tested. No shift of a surface species from a free molecule was checked against measurements, and such a one also has the error of the face's vacuum level. The lines are for this coverage, and include the field of the species in the other cells. In three PBEsol tests outside metals, a quarter of the coverage moved a line by 0.14 to 0.37 eV, or 14 to 27% of the species' change to the vacuum level. A line also depends on its structure: bonds 0.02 Å shorter moved one molecule's Hf 4f by 0.22 eV.", "substrate": {"about": "Its own lines are of a hole in a supercell of 64 atoms of the bulk crystal, at the slab's calculated lattice. The scales' crystals have lattices of their own, so even a pure metal's line can differ a little from the one that sets its scale.", "binding_energy_eV": {"Mo 3d5/2": {"r²SCAN": 227.9, "RPBE": 227.9, "PBEsol": 227.9}}, "clean_face's_work_function_eV": {"r²SCAN": 4.63, "RPBE": 4.45, "PBEsol": 4.74}, "work_function_with_the_species_in_r²SCAN_eV": 4.51}, "lines": [{"line": "Br 3d5/2", "atom": "Br1", "which_is": "Br, bonded to 3 Mo of the surface", "atoms_like_it_with_itself": 1, "bond_lengths_ang": {"surface Mo": [2.65, 2.7, 2.7]}, "height_over_the_clean_face's_outermost_heavy_atom_ang": 2.1, "binding_energy_eV": {"r²SCAN": 69.68, "RPBE": 69.75, "PBEsol": 69.73}, "shifts": [{"from": "free HBr's Br bonded to H", "eV": {"r²SCAN": -3.05, "RPBE": -3.17, "PBEsol": -2.89}, "initial-state_part_in_r²SCAN_eV": 0.91, "final-state_part_in_r²SCAN_eV": -3.96}], "in_r²SCAN": {"bader_charge_without_and_with_the_hole_e": [-0.56, -0.07], "species'_gain_of_bader_electrons_with_the_hole": 0.51, "correction_for_the_hole's_images_already_included_eV": -0.01}}, {"line": "Mo 3d5/2", "atom": "Mo2", "which_is": "surface Mo bonded to 10 Mo, and to Br of the species", "atoms_like_it_with_itself": 3, "bond_lengths_ang": {"Mo": "2.66 to 3.16", "species Br": [2.7]}, "height_over_the_clean_face's_outermost_heavy_atom_ang": 0.0, "binding_energy_eV": {"r²SCAN": 227.72, "RPBE": 227.7, "PBEsol": 227.71}, "shifts": [{"from": "the substrate's own line", "eV": {"r²SCAN": -0.18, "RPBE": -0.2, "PBEsol": -0.19}, "initial-state_part_in_r²SCAN_eV": -0.01, "final-state_part_in_r²SCAN_eV": -0.17}], "in_r²SCAN": {"bader_charge_without_and_with_the_hole_e": [0.09, -0.34], "correction_for_the_hole's_images_already_included_eV": 0.0}}], "agreement_of_the_functionals": {"shifts_whose_sign_they_agree_on": 2, "shifts_whose_sign_they_disagree_on": 0, "their_mean_span": "0.15 eV, or 9% of the shifts' mean size"}, "clean_face's_top_atoms'_binding_energies_in_r²SCAN_eV": ["Mo bonded to 10 Mo, 0.0 Å deep: 227.71", "Mo bonded to 14 Mo, 2.1 Å deep: 228.03"], "structure": {"about": "In Å, with z along the outward normal. The atoms with lines are numbered, and the rest of the species and the slab's nearest atoms follow.", "cell_ang": [[10.891, 0.0, 0.0], [-3.63, 10.268, 0.0], [0.0, 0.0, 19.0]], "atoms": ["Br1 0.00 0.00 0.00", "Mo2 0.37 1.68 -2.08", "Mo 1.36 -0.96 -2.06", "Mo -0.52 0.37 -4.23", "Mo -0.52 4.21 -2.11", "Mo 1.30 2.95 -4.26", "Mo -1.46 -0.90 -2.08", "Mo -2.40 1.70 -2.10", "Mo 3.12 1.66 -2.12", "Mo -1.42 2.93 -4.24", "Mo 2.19 0.37 -4.23", "Mo 2.20 4.22 -2.11"]}, "run_times": ["the ground state of a slab in VASP, in PBEsol and then RPBE and then r²SCAN (65 atoms): 2,278 s on 16 vCPUs (AMD EPYC).", "a core hole of a slab in VASP, in PBEsol and then RPBE and then r²SCAN, 2 runs (65 atoms): 2,741 to 3,415 s each on 16 vCPUs (AMD EPYC)."]}